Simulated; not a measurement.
{"material": "amorphous Si₅₅B₂₃Al₂₂ oxide", "nominal_atomic_percent": {"Al": 7.93, "B": 8.29, "O": 63.96, "Si": 19.82}, "how_its_cells_were_made": "The learned potential PET-MAD-S 1.6 cooled 6 melts of about 99 atoms (starting temperature 4300 to 4500 K) at 120 K/ps, with its pressure corrected to DFT's, to 45% of their starting temperature, and then to 300 K in a few ps. VASP, in r²SCAN+rVV10 without spin, then relaxed each glass's atoms and volume at 0 K. Springs kept the hot anions from pairing. So fast a quench leaves more disorder than a real glass has, and the composition may really crystallise or unmix.", "cell": "Number 1 of 6. One cell's values scatter about the glass's.", "atoms_in_the_cell": {"Al": 8, "B": 8, "O": 64, "Si": 20}, "structure": {"method": "A learned potential's quench, last relaxed in r²SCAN+rVV10 by our DFT code.", "cubic_cell_side_angstrom": 11.268, "positions_angstrom": {"Al": [[10.18, 10.15, 9.54], [5.02, 8.97, 4.76], [8.1, 8.17, 7.79], [7.41, 10.92, 5.69], [0.7, 6.07, 8.83], [1.83, 8.18, 11.07], [6.95, 7.81, 10.96], [4.15, 11.24, 5.82]], "B": [[1.3, 10.82, 10.11], [2.8, 8.53, 6.33], [4.14, 4.87, 9.06], [2.49, 1.75, 5.81], [4.3, 0.46, 2.07], [1.53, 8.98, 4.41], [3.09, 7.13, 8.54], [8.11, 10.09, 11.25]], "O": [[4.53, 0.46, 0.75], [1.84, 8.11, 5.47], [4.15, 0.9, 7.22], [5.43, 7.04, 11.18], [3.57, 9.6, 5.79], [7.34, 9.19, 0.64], [1.97, 8.74, 3.16], [0.86, 9.53, 10.25], [9.1, 4.2, 0.22], [6.05, 2.65, 7.67], [3.38, 10.9, 2.63], [0.21, 0.36, 9.7], [9.75, 8.63, 8.45], [1.04, 7.09, 0.83], [6.95, 5.95, 4.77], [9.27, 11.02, 8.33], [1.34, 4.81, 7.88], [2.01, 5.56, 2.88], [3.67, 3.53, 3.36], [10.93, 6.6, 3.0], [4.41, 5.9, 3.95], [7.77, 9.16, 6.32], [3.06, 8.11, 7.58], [0.82, 10.12, 4.66], [5.75, 2.68, 4.99], [1.5, 2.26, 8.57], [10.94, 5.46, 10.03], [10.53, 0.54, 6.11], [1.84, 0.63, 6.23], [3.99, 6.13, 8.49], [7.01, 8.7, 9.15], [2.12, 7.13, 9.57], [5.04, 1.35, 2.83], [6.32, 11.2, 8.08], [8.06, 1.09, 6.44], [9.44, 10.03, 11.09], [8.17, 6.62, 11.04], [5.71, 10.63, 5.18], [10.2, 8.58, 5.8], [2.53, 0.04, 10.28], [8.2, 6.58, 7.1], [6.6, 4.8, 0.85], [7.74, 4.05, 6.32], [0.57, 9.84, 7.31], [8.72, 7.86, 3.84], [5.23, 4.86, 6.29], [7.38, 11.01, 10.45], [0.33, 7.13, 7.55], [4.6, 8.73, 3.11], [4.9, 10.07, 9.95], [0.22, 4.64, 1.23], [3.65, 3.77, 8.42], [4.78, 1.38, 9.68], [8.52, 10.43, 4.41], [3.06, 8.96, 0.77], [4.08, 5.26, 1.38], [10.13, 2.14, 8.15], [8.56, 5.73, 2.3], [5.22, 7.58, 5.74], [2.37, 3.0, 6.22], [9.44, 5.57, 4.88], [3.47, 1.38, 4.83], [11.12, 2.85, 10.56], [4.79, 4.67, 10.21]], "Si": [[3.28, 9.26, 2.33], [3.54, 5.09, 2.87], [10.67, 4.33, 11.12], [9.41, 6.41, 3.47], [9.42, 0.93, 7.27], [4.55, 2.36, 3.96], [5.4, 6.08, 5.21], [2.19, 3.5, 7.78], [5.35, 1.3, 8.18], [0.06, 1.99, 9.23], [8.14, 5.57, 5.84], [4.13, 0.13, 10.51], [8.12, 5.36, 0.77], [6.43, 10.26, 9.41], [0.56, 10.91, 6.06], [8.85, 8.98, 4.98], [5.24, 5.49, 0.28], [0.75, 6.0, 1.95], [6.21, 3.54, 6.33], [10.9, 8.48, 7.25]]}}, "density": {"method": "The volume that VASP's r²SCAN+rVV10 gave after the learned potential's quench.", "known_error": "It was 4% from the measured density (root mean square) in 45 oxide glasses and dense films.", "g_per_cm3": 2.19}, "thermal_conductivity": {"method": "Calculated by the harmonic theory of Allen and Feldman, in r²SCAN+rVV10 without spin, by our plane-wave PAW DFT code. That relaxed the cell's atoms again at its volume, to 0.003 eV/Å, and found its force constants by perturbation theory, at 500 eV and Γ. They were interpolated to 4×4×4 wavevectors, with the long-ranged forces of the Born charges. A mode's diffusivity sums its couplings to the others by the heat flux, and we gave that sum's delta function a Gaussian's standard deviation of 1.6 meV, which is four spacings of the lower half of the modes. The modes have Bose–Einstein statistics, and the structure is frozen at every temperature. Anharmonicity, the long free paths of sound waves, any electrons' heat and a film's interfaces are left out.", "known_error": "It usually reads low, and it failed its check on films. For about 55 bulk oxide glasses at room temperature, it gave a median 0.8 of the measured value, and 0.65 to 1.1 for eight in ten. About a quarter of those were measured as diffusivities, which we multiplied by our own heat capacities. For 19 oxide and nitride films the median was 0.8 too, but that range was 0.5 to 1.6, and it predicted the changes between one laboratory's films no better than assuming none. In–Zn and In–Ga–Zn oxides read 0.45 to 0.75, and no oxide of Hf or Zr could be checked. Other temperatures are nearly unchecked, and the cold values can be much lower still, as Si₃N₄'s was at 100 K.", "at_300_k_w_per_m_k": 0.754, "along_x_y_and_z_at_300_k_w_per_m_k": [0.75, 0.773, 0.738], "by_temperature_w_per_m_k": {"100 K": 0.37, "150 K": 0.514, "200 K": 0.618, "250 K": 0.695, "300 K": 0.754, "400 K": 0.836, "500 K": 0.888, "600 K": 0.923}}, "dielectric_response": {"method": "Perturbation theory in r²SCAN+rVV10 by our DFT code, on a shifted 2×2×2 mesh, with the ions' part from the harmonic modes at Γ. One soft mode can dominate that part in a cell.", "known_error": "These weren't themselves checked against measurements. In 356 oxide cells both constants were a median 2% above those of a method in VASP, whose static constant erred by about 25% against measured oxides. That one was 1.6 to 1.8 times too high for five of nine films with much La or Zr, and only 0.4 to 0.6 of the four highest measured constants, those of Nb₂O₅, SrTa₂O₆, LaLuO₃ and a bismuth borate.", "electronic_dielectric_constant": 2.18, "static_dielectric_constant": 4.28, "mean_born_charges_e": {"Al": 2.61, "B": 2.23, "O": -1.59, "Si": 3.16}}, "run_times": ["r²SCAN+rVV10 relaxation, perturbation theory with a field and Allen–Feldman sums in our DFT code (100 atoms): 390 s on 16 vCPUs (AMD EPYC)."]}